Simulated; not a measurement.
{"formula": "Sc5Sb4As", "space_group": "I4/mmm", "property": "optical response and colour of a metal", "method": {"name": "r²SCAN", "program": "dft", "known_error": "In our tests on 21 metals, its reflectance near 633 nm missed the measured one by 4 percentage points in the median, but by 19 to 28 in copper, TiN and AuAl₂, and in an earlier test by 38 in VN."}, "notes": ["The spectrum is that of independent particles, without local fields or spin–orbit coupling. The free electrons' damping isn't calculated, but taken as 0.1 eV. The transitions between bands are smeared by 0.1 eV, and their lifetimes, which would smooth peaks and dips, are left out.", "A reflectance is a flat surface's at normal incidence, and the colour is that of its mirror reflection in daylight. They and ε are means over polarisations. The film is free-standing and has that mean ε, and the sunlight is AM1.5G. The sphere is far smaller than the wavelength, and a value for a range is a mean over photon energy.", "The lowest plasmon is taken as the first energy at which ε₁ rises through zero with an ε₂ under 2, or under 5 if that zero is sharp. The strongest peak of energy loss can lie far higher. Over 8 eV ε₁ often grazes zero, so the plasmon can be many eV wide, and another zero could have counted. Its energy hasn't been tested against measurement."], "structure": {"cell": {"a": 4.11, "c": 28.991}, "sites": [["Sc", "2a", 0, 0, 0], ["Sc", "4e", 0, 0, 0.2006], ["Sc", "4e", 0, 0, 0.4063], ["Sb", "4e", 0, 0, 0.0993], ["Sb", "4e", 0, 0, 0.3023], ["As", "2b", 0, 0, 0.5]], "relaxed_in": "r²SCAN", "starting_structure": "a calculated one from the Alexandria database"}, "values": {"unscreened_plasma_energy_of_free_electrons_eV": 2.28, "polarisation_of_plasmon_and_onset": "none, as they are those of the mean ε", "lowest_plasmon_eV": 15.88, "interband_onset_eV": null, "reflectance_percent": {"450 nm": 44, "550 nm": 44, "633 nm": 44, "650 nm": 44}, "permittivity_at_633_nm": {"ε1": 8.6, "ε2": 16}, "interband_ε2": {"0.5 eV": 6.9, "0.75 eV": 4.1, "1 eV": 13, "1.25 eV": 17, "1.5 eV": 17, "2 eV": 16, "3 eV": 14, "5 eV": 7.3}, "colour_CIELAB": {"L*": 72, "a*": 1, "b*": 0, "C*": 1}, "sunlight_absorbed_by_an_opaque_piece_percent": 56, "daylight_through_a_10_nm_film_percent": 29, "width_of_hyperbolic_range_eV": 0.0, "absorption_of_a_small_sphere_in_water_um2_per_um3": {"400 to 700 nm": 13, "700 to 1350 nm": 4.3}, "mean_interband_ε2_from_800_to_2500_nm": 11}, "ground_state": {"method": "r²SCAN", "program": "dft", "energy_above_hull_meV_per_atom": 26, "magnetic_order": "none"}, "notes_on_the_results": {"notes": ["The mean ε₁ first rises through zero at 0.60 eV, but with an ε₂ of 6.6 that is too damped to count as a plasmon. The lowest zero that is sharp, or has little loss, is the plasmon at 15.88 eV.", "Up to 8 eV, the mean ε₂ of the transitions between bands has local peaks of 17 at 1.4 eV, 8.2 at 6.1 eV and 6.0 at 7.4 eV. It is already over 1 at 0.3 eV, the lowest energy that is looked at, so no onset is given. A clear window, in which it stays under 1 just above the plasmon, is looked for only where the plasmon lies under 5 eV.", "Between 0.5 and 5 eV, a small sphere of it in water absorbs with its most prominent peak at 0.58 eV, where its cross-section for each volume is 7.9 μm² per μm³ and ε is −2.4 + 7.6i for the polarisation that absorbs most. By 5 eV that cross-section has risen further, to 66. The sphere's plasmon needs ε₁ near −3.5 and a small ε₂.", "From 3.88 eV to 3.95 eV, ε₁ is negative for one polarisation and positive for another, and that is the widest of several such stretches. But to count as hyperbolic it has to be larger in size than ε₂ in both, and no such range is 0.05 eV wide. Within that stretch it comes nearest at 3.90 eV, where ε is −0.38 + 13i across c and 0.24 + 12i along c."]}, "run_times": {"this_property": ["r²SCAN single point with independent-particle optics (10 atoms, 256 k-points, 128-point k-mesh for the optics, 160 bands, k·p interpolation between the k-points): 1.8 min on 4 vCPUs (AMD EPYC)."]}}